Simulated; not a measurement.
{"formula": "LaZn3Ga2", "space_group": "C2/m", "property": "orbital make-up of the electronic states", "method": {"name": "r²SCAN, with Löwdin's projections of the states", "program": "our DFT code", "known_error": "In our tests on 61 crystals, our DFT code and VASP agreed within 0.05 eV on a centre and 1 point on a share nine times in ten, but another choice of orbitals often changes a share by 10 to 60% of itself, and typically moves a centre by 0.1 eV, or by 0.3 for an early metal's d and 0.7 for a metal's p."}, "notes": ["Our DFT code projects the states on free atoms' orbitals, made orthogonal by Löwdin's method, and our own script averages over energy, so counts and shares are approximate.", "A shell's centre is the mean energy of the middle 80% of its filled states, over all its element's atoms, and its marks are the means around their 10% and 90% points. Its count includes its share of the bonds, so a formally empty shell has one too.", "In our tests against measurement (in arXiv:1505.05245 and arXiv:2007.11150), r²SCAN put the d states of Zn and Cd 1.6 to 3.2 eV too high.", "Energies are from the Fermi level, and states are counted down to −12 eV, or −17 for La 5d, Zn 3d, Ga 4s and Ga 4p. A shell may have gaps between its marks, so its centre is a mean and needn't be a level. Weight in a distant band can pull a mark far out, and the centre too.", "Densities of states are of both spins, and are converged to about 5%, except beside narrow peaks and in dips. Those at the Fermi level are averaged over about 0.1 eV, so beside a steep edge they take in its tail.", "The rest of the states lies in shells that aren't named, such as most elements' outer s, or in no orbital, as between the atoms. Most metals' empty p shells aren't projected on, so their neighbours' counts and shares take in part of that weight.", "The d shell of La is wide enough to take in part of the neighbours' states, so its weight in the filled states and at the Fermi level can be too high.", "The f shell of La is empty in the free atom, so its count is mixed in from other states, and its weight in the filled states and at the Fermi level depends much on the projection."], "structure": {"cell": {"a": 15.541, "b": 4.211, "c": 7.632, "beta": 114.83}, "sites": [["La", "4i", 0.1508, 0, 0.0778], ["Zn", "4i", 0.0314, 0, 0.3684], ["Zn", "4i", 0.3149, 0, 0.5486], ["Zn", "4i", 0.3998, 0, 0.3113], ["Ga", "4i", 0.1918, 0, 0.6892], ["Ga", "4i", 0.4794, 0, 0.8249]], "relaxed_in": "r²SCAN", "starting_structure": "a calculated one from the Alexandria database"}, "values": {"filled_shells": {"La 5d": {"electrons_per_atom": 2.4, "centre_eV": -2.31, "lower_mark_eV": -6.9, "upper_mark_eV": -0.4}, "La 4f": {"electrons_per_atom": 0.2, "centre_eV": -1.51, "lower_mark_eV": -4.9, "upper_mark_eV": -0.2}, "Zn 3d": {"electrons_per_atom": 10.0, "centre_eV": -7.71, "lower_mark_eV": -8.2, "upper_mark_eV": -7.3}, "Ga 4s": {"electrons_per_atom": 1.3, "centre_eV": -6.79, "lower_mark_eV": -9.3, "upper_mark_eV": -2.7}, "Ga 4p": {"electrons_per_atom": 3.0, "centre_eV": -2.82, "lower_mark_eV": -7.0, "upper_mark_eV": -0.7}}, "states_at_the_fermi_level_per_eV_per_atom": 0.22, "mean_states_per_eV_per_atom_in_ranges_from_the_fermi_level": {"−1.5 to 0 eV": 0.41, "−0.3 to 0 eV": 0.24, "0 to 0.3 eV": 0.22, "0 to 1.5 eV": 0.35}, "shares_at_the_fermi_level_percent": {"La 5d": 38, "Ga 4p": 33, "La 4f": 5, "Ga 4s": 2, "Zn 3d": 2, "the rest": 20}, "states_at_the_fermi_level_per_eV_per_atom_of_its_element": {"La 5d": 0.49, "La 4f": 0.068, "Zn 3d": 0.007, "Ga 4s": 0.012, "Ga 4p": 0.22}}, "ground_state": {"method": "r²SCAN", "program": "our DFT code", "energy_above_hull_meV_per_atom": 65, "magnetic_order": "none"}, "notes_on_the_results": {"notes": ["Within 1.5 eV of the Fermi level the density of states, per eV and atom and averaged over about 0.1 eV, is highest (0.67) at the upper end of that range. Within 1.5 eV of the Fermi level it is lowest (0.22) at +0.15 eV."]}, "run_times": {"this_property": ["Our DFT code, r²SCAN single point with density of states (12 atoms, 405 k-points, 2,560-point k-mesh for the density of states): 73 s on 16 vCPUs (AMD EPYC)."]}}